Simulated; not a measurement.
{"formula": "Mn2GeO4", "space_group": "Pbam", "property": "surface energy and band edges", "of": {"face": "(1 1 1)", "termination": "2 O, with MnO at 0.20 Å beneath it as cut"}, "method": {"name": "r²SCAN+U (U = 1.7 eV on Mn) on a slab, with HSE06 for the band edges that are marked so", "program": "dft", "known_error": "Magnets with a gap are untested, and on ten faces of other crystals ionisation energies were on average 0.8 eV too low in r²SCAN and 0.4 eV off in HSE06, and up to 1.7 and 1.1 too low. No slab in those tests had a U."}, "notes": ["The slab was started in the crystal's magnetic order, and no other was tried at the face.", "The moments are sizes, for each element's outermost atoms, however deep those lie. Each is within a sphere whose radius is about 0.4 of its atom's shortest bond, so a change in that bond at the face changes the value by that alone.", "The cut breaks 13.7 Mn–O (2.19 to 2.20 Å) and 6.9 Ge–O (1.95 Å) bonds per nm², besides 3.4 Mn–O (2.77 Å) contacts, for the two new faces together.", "With a U, the d or f electrons at a face may have several states, and no other was sought.", "The slab is bare and stoichiometric. A learned potential (PET-OMat) chose its cut and starting positions, from which r²SCAN+U relaxed it, with its middle held. A reconstruction may have been missed.", "The remaining notes are on the crystal's structure and ground state.", "The measured crystal that matches it was made under high pressure, and may be only metastable at normal pressure.", "A real form can lie above another if it is made at high pressure or temperature. DFT can also misrank two forms, as r²SCAN puts rutile above anatase, and hcp Co above bcc.", "In our tests on oxides of divalent Mn or Ni, the gap in r²SCAN with a U was mostly too narrow, by up to 1.8 eV.", "r²SCAN+U can choose the wrong magnetic order, or give one to a crystal that really has none."], "caution": "The crystal's structure or ground state is in some doubt; see the notes after the results.", "values": {"surface_energy_J_per_m2": 1.0, "ionisation_energy_eV": 4.6, "electron_affinity_eV": 3.1, "ionisation_energy_hse06_eV": 5.16, "electron_affinity_hse06_eV": 2.73, "gap_at_face_eV": 1.5, "tensile_surface_stress_averaged_over_directions_N_per_m": 1.6, "outer_atoms_move_out_from_slab_middle_A": {"O": {"least": -0.27, "greatest": 0.02}}, "moment_within_spheres_of_topmost_atoms_μB": {"Mn": 4.0}, "their_moment_within_spheres_in_the_crystal_μB": {"Mn": 4.19}}, "structure": {"cell": {"a": 5.251, "b": 9.352, "c": 2.943}, "sites": [["Mn", "4g", 0.0609, 0.3235, 0], ["Ge", "2b", 0, 0, 0.5], ["O", "4g", 0.2302, 0.0431, 0], ["O", "4h", 0.1303, 0.8139, 0.5]], "relaxed_in": "r²SCAN+U (U = 1.7 eV on Mn)", "starting_structure": "a measured one from the Crystallography Open Database", "slab": {"atoms": 224, "thickness_A": 19.8, "surface_cell": {"a": 10.73, "b": 12.04, "gamma": 115.3}}}, "ground_state": {"method": "r²SCAN+U", "program": "dft", "energy_above_hull_meV_per_atom": 17, "magnetic_order": "antiferromagnetic"}, "notes_on_the_results": {"notes": ["The remaining notes are on the crystal's structure and ground state.", "The crystal lies 17 meV per atom above another structure of this formula, a measured one (COD 9000261) in space group Imma.", "In rougher runs, whose k-points may differ, another magnetic order lies only 1.7 meV per Mn above the one that is given, and has a gap in r²SCAN+U that is about 0.7 eV wider."]}, "run_times": {"this_property": ["The learned potential PET-OMat, first guess at the structure, which DFT may not use (28 atoms): 11 s on 4 vCPUs (AMD EPYC).", "The learned potential PET-OMat, screening and relaxations of candidate slabs, 5 runs: from 9 s (at most 96 atoms) to 8.9 min (at most 200 atoms, 7 faces) on 16 vCPUs (AMD EPYC), summing to 17 min.", "r²SCAN+U relaxation in a fixed cell, 6 runs (spin-polarised, cell with vacuum): from 35 s (56 atoms, 12 k-points, 5 steps) to 7.0 min (224 atoms, 4 k-points, 5 steps) on 16 vCPUs (AMD EPYC), summing to 20 min.", "r²SCAN+U single point, 10 runs (spin-polarised): from 14 s (28 atoms, 60 k-points) to 3.9 min (224 atoms, 4 k-points, cell with vacuum) on 16 vCPUs (AMD EPYC), summing to 16 min.", "r²SCAN+U single point, 2 runs (28 atoms, spin-polarised): 23 s (48 k-points) and 30 s (40 k-points) on 4 vCPUs (AMD EPYC).", "r²SCAN+U single point with band energies, 3 runs (spin-polarised, cell with vacuum): from 3.4 min (84 atoms, 16 k-points, bands at 28 k-points) to 12 min (224 atoms, 4 k-points, bands at 14 k-points) on 16 vCPUs (AMD EPYC), summing to 25 min.", "r²SCAN+U single point with band energies (28 atoms, 24 k-points, bands at 1 k-point, spin-polarised): 19 s on 4 vCPUs (AMD EPYC).", "HSE06 single point with band energies (28 atoms, 24 k-points, bands at 1 k-point, spin-polarised): 46 s on 16 vCPUs (AMD EPYC).", "HSE06 single point, 3 runs (spin-polarised, cell with vacuum): from 2.9 min (56 atoms, 9 k-points) to 6.2 min (140 atoms, 2 k-points) on 16 vCPUs (AMD EPYC), summing to 14 min.", "Together these used 25 vCPU-hours.", "These runs were for 3 cuts of its faces together."]}}